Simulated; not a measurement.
{"formula": "GaAlSb2", "space_group": "I-42d", "property": "vacancy", "of": {"defect": "Al vacancy", "charge": 0}, "method": {"name": "r²SCAN+rVV10 supercell, relaxed in a fixed cell", "program": "dft", "known_error": "In 25 pure metals the vacancy's energy was 0.3 eV from the measured one on average and up to 1.1 eV off, and five vacancies other than O's in compounds with a gap were 0.2 to 1.1 eV too low; no alloy or metallic compound was checked, and of magnetic compounds only two oxides, whose O vacancies were 0.3 and 0.9 eV too high."}, "notes": ["It is in a supercell of 64 atoms that repeats every 12.3 Å.", "In the compound the chemical potential of Al is at most its element's, and wherever it is lower, the vacancy costs less by as much.", "The search can miss a lower form, in which a neighbouring anion moves into the empty site. Our studies of charges, which also began from that form, put 8 of 47 such vacancies 0.3 to 1.2 eV lower when neutral.", "Only the neutral defect was calculated, though in a crystal with a gap a charged one may cost less.", "The values leave out spin–orbit coupling.", "The remaining notes are on the crystal's structure and ground state.", "Without spin–orbit coupling, a narrow gap in r²SCAN+rVV10 of a compound of Sb, Te, Hg or Tl can be too wide as well as too narrow.", "With spin–orbit coupling a gap in r²SCAN+rVV10 is usually too narrow, so it needn't be nearer the real one than the gap without."], "caution": "Some of these results are doubtful; see the notes after them.", "structure": {"cell": {"a": 6.141, "c": 12.228}, "sites": [["Ga", "4a", 0, 0, 0], ["Al", "4b", 0, 0, 0.5], ["Sb", "8d", 0.2476, 0.25, 0.125]], "relaxed_in": "r²SCAN+rVV10", "starting_structure": "a calculated one from the Alexandria database"}, "values": {"formation_energy_with_its_atom_put_in_its_element_eV": 2.7, "the_same_with_no_atom_moved_eV": 3.2, "element_as": "fcc Al (space group Fm-3m)", "change_of_net_moment_muB": null}, "ground_state": {"method": "r²SCAN+rVV10", "program": "dft", "energy_above_hull_meV_per_atom": 3, "magnetic_order": "none"}, "notes_on_the_results": {"notes": ["The energy with no atom moved is rough, since it adds the gain by relaxing as found on the relaxation's coarser k-points.", "Relaxing moves the nearest atoms: 4 Sb by 0.31 Å inwards.", "It has no moment in this cell, where both spins share an odd number of electrons equally, though a lone vacancy would have at least one unpaired. The crystal's gap in r²SCAN+rVV10 is 1.10 eV, and the vacancy leaves 3.0 empty states about 0.1 eV above the valence band.", "The final run's finer k-points raised the vacancy's energy by 0.10 eV, which is included. A learned potential (PET-OMat) gave DFT its first guess, and found no other low minimum by pushing the atoms around this vacancy. From the undistorted crystal, DFT reached the same energy. Two further starting structures for DFT had a new bond between two of the vacancy's anions. Those gave no clearly lower form."]}, "run_times": {"this_property": ["The learned potential PET-OMat, relaxations of a supercell with a vacancy (63 atoms, 1 defect position): 29 s on 16 vCPUs (Intel Xeon).", "r²SCAN+rVV10 relaxation in a fixed cell, 5 runs (9 k-points): from 39 s (63 atoms, 4 steps) to 96 s (63 atoms, 7 steps) on 16 vCPUs (AMD EPYC), summing to 5.3 min.", "r²SCAN+rVV10 single point, 10 runs (63 atoms): from 33 s (9 k-points) to 3.9 min (9 k-points, spin-polarised) on 16 vCPUs (AMD EPYC), summing to 20 min.", "r²SCAN+rVV10 single point, 2 runs (8 atoms): 9 s (72 k-points) and 11 s (128 k-points) on 4 vCPUs (AMD EPYC).", "Together these used 7.0 vCPU-hours.", "Its runs, timed or not, include those on the perfect crystal, but not any shared ones behind its element's energy."]}}